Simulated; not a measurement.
{"formula": "C12H18NiO4", "space_group": "P-1", "property": "Bader charges", "method": {"name": "r²SCAN+rVV10, with Bader's analysis of the density", "program": "our DFT code", "known_error": "In our tests on over 100 crystals, our DFT code's and VASP's mean charges of an element differed by 0.01 e in the median, and by about 0.3 e at most, in perchlorates, where our DFT code's match a calculation with all the electrons."}, "notes": ["Sites are numbered by element in the order of the structure's list, and are given only where an element's atoms differ by 0.05 e or more.", "A Bader charge is not an oxidation state: in a salt it's usually smaller, and in an alloy it also counts how the atoms share the space.", "Our own script averages the atoms' charges, and gives any maximum of the density on a bond between two like atoms of a non-metal or metalloid to those atoms."], "caution": "The crystal's structure or ground state is in some doubt; see the notes after the results.", "values": {"mean_charges_e": {"Ni": 1.13, "H": 0.04, "C": 0.23, "O": -1.16}, "charges_of_unlike_sites_e": {"H1": 0.02, "H2": 0.06, "H3": 0.07, "H4": 0.03, "H5": 0.01, "H6": 0.03, "H7": 0.04, "H8": 0.03, "H9": 0.07, "C1": -0.02, "C2": -0.04, "C3": 0.76, "C4": -0.04, "C5": -0.01, "C6": 0.76}, "mean_basin_volumes_Å3": {"Ni": 11.1, "H": 6.4, "C": 9.0, "O": 14.1}}, "structure": {"cell": {"a": 4.998, "b": 7.856, "c": 8.505, "alpha": 111.83, "beta": 91.84, "gamma": 107.03}, "sites": [["Ni", "1a", 0, 0, 0], ["H", "2i", 0.0742, 0.7908, 0.5711], ["H", "2i", 0.0769, 0.599, 0.7074], ["H", "2i", 0.2014, 0.5549, 0.0988], ["H", "2i", 0.1059, 0.0318, 0.6971], ["H", "2i", 0.2892, 0.9801, 0.5222], ["H", "2i", 0.2637, 0.5489, 0.5316], ["H", "2i", 0.3397, 0.4879, 0.7055], ["H", "2i", 0.4008, 0.7055, 0.3073], ["H", "2i", 0.427, 0.3282, 0.874], ["C", "2i", 0.2239, 0.9379, 0.6278], ["C", "2i", 0.2828, 0.5939, 0.6705], ["C", "2i", 0.3316, 0.861, 0.1585], ["C", "2i", 0.3763, 0.6868, 0.1731], ["C", "2i", 0.4723, 0.9541, 0.7446], ["C", "2i", 0.4971, 0.2099, 0.2375], ["O", "2i", 0.1134, 0.824, 0.0528], ["O", "2i", 0.2924, 0.21, 0.143]], "relaxed_in": "r²SCAN+rVV10", "starting_structure": "a measured one from the Crystallography Open Database"}, "ground_state": {"method": "r²SCAN+rVV10", "program": "our DFT code", "energy_above_hull_meV_per_atom": 131, "magnetic_order": "none"}, "notes_on_the_results": {"notes": ["The remaining notes are on the crystal's structure and ground state.", "Its volume ends 9% smaller and its cell's c ends 6% shorter than in the measured structure from which it began. The calculation leaves out thermal and zero-point expansion.", "In our tests on crystals of molecules, so narrow a gap in r²SCAN+rVV10 was typically 40 to 50% narrower than HSE06's."]}, "run_times": {"this_property": ["Our DFT code, r²SCAN+rVV10 single point with Bader charges (35 atoms, 160 k-points): 25 s on 16 vCPUs (AMD EPYC)."]}}